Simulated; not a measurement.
{"formula": "GaBO3", "space_group": "R-3c", "property": "the gap in a hybrid made for molecules, with unscreened exchange at long range", "method": {"name": "a long-range corrected hybrid, starting from the crystal as relaxed in r²SCAN", "program": "dft", "settings": {"hybrid": "LC-wPBE"}, "run_in": "LC-ωPBE", "as_run": ["The DFT code calculated the crystal as relaxed in r²SCAN, with no atom moved, in LC-ωPBE, which has no exact exchange at short range and 100% at long range, on PBE."], "in_general": "CAM-B3LYP (Yanai et al., 2004) and LC-ωPBE (Vydrov and Scuseria, 2006) lack a crystal's screening. Spin–orbit coupling and zero-point motion are left out. Allowing for those, in our tests CAM-B3LYP's gaps were 1 to 3 eV too wide in semiconductors and main-group oxides, and LC-ωPBE's 4 to 5, reaching 5 and 7 with partly filled d shells. CAM-B3LYP was within about 1 eV in alkali halides and alkaline-earth fluorides. The DFT code gives the levels and the moments. Our own scripts find the band edges, taking levels between the k-mesh's points from a like hybrid of shorter range."}, "notes": ["The DFT code calculated the crystal as relaxed in r²SCAN, with no atom moved, in LC-ωPBE, which has no exact exchange at short range and 100% at long range, on PBE."], "structure": {"cell": {"a": 4.572, "c": 14.198}, "sites": [["Ga", "6b", 0, 0, 0], ["B", "6a", 0, 0, 0.25], ["O", "18e", 0.301, 0, 0.25]], "relaxed_in": "r²SCAN", "starting_structure": "a measured one from the Crystallography Open Database"}, "values": {"band_gap_by_LC-ωPBE_in_eV": 12.13}, "notes_on_the_results": {"notes": ["Band gap (LC-ωPBE): 12.13 eV, direct, at Γ. r²SCAN's own gap is 5.03 eV, and direct."]}, "run_times": {"this_calculation": ["LC-ωPBE single point (10 atoms, 4×4×4 k-mesh): 9 s on 16 vCPUs (Intel Xeon).", "The DFT code, double-range-separated hybrid single point with band energies (10 atoms, 4×4×4 k-mesh, bands at 1 k-point): 20 s on 16 vCPUs (Intel Xeon).", "Together these used 7.7 vCPU-minutes."]}}